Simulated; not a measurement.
{"formula": "Ti2Pt2AlSb", "space_group": "I-42d", "property": "spin–orbit splittings at the band edges", "method": {"name": "r²SCAN with spin–orbit coupling", "program": "dft", "known_error": "In our tests on 11 semiconductors with no atom heavier than tellurium, r²SCAN's split-off energies were typically 5% under the measured ones (in Carrier and Wei, arXiv:cond-mat/0403409), while its gaps are usually too narrow, and its spin splittings have had only one test against measurement (Sakano et al., arXiv:1205.3005)."}, "notes": ["The bands, and so the gap, were made self-consistent with spin–orbit coupling, with no atom moved.", "The remaining notes are on the crystal's structure and ground state.", "In an intermetallic compound, boride, carbide or silicide of a transition metal, the gap in r²SCAN can be too wide as well as too narrow.", "With spin–orbit coupling a gap in r²SCAN is usually too narrow, so it needn't be nearer the real one than the gap without."], "values": {"r²SCAN_gap_without_the_coupling_eV": 0.95, "r²SCAN_gap_with_the_coupling_eV": 0.84, "valence_top_at": "Γ", "conduction_bottom_at": "Γ", "valence_spin_splitting_meV": 0, "conduction_spin_splitting_meV": 0, "conduction_spin_splitting_coefficient_α_eV_Å": "under 0.05"}, "structure": {"cell": {"a": 6.091, "c": 12.174}, "sites": [["Ti", "8c", 0, 0, 0.2446], ["Pt", "8d", 0.2363, 0.25, 0.125], ["Al", "4a", 0, 0, 0], ["Sb", "4b", 0, 0, 0.5]], "relaxed_in": "r²SCAN", "starting_structure": "a calculated one from the Open Quantum Materials Database"}, "ground_state": {"method": "r²SCAN", "program": "dft", "energy_above_hull_meV_per_atom": 0, "magnetic_order": "none"}, "notes_on_the_results": {"notes": ["Without the coupling, the valence edge at Γ has three levels within 11 meV. With it, the second pair of levels there lies 2.9 meV lower than the first, and the third 359 meV lower. The closest fit to one threefold level has a split-off energy of 357 meV. That doesn't count as a value, since without the coupling another level lies 446 meV lower, and the coupling here may be strong enough to mingle the two.", "Without the coupling, the conduction edge isn't a threefold level that lies clear of the other bands, so it gets no split-off energy.", "Spins at the valence edge: the band's two branches lie within 1 meV of each other. At Γ the level is fourfold, or nearly, so no one linear coefficient describes it. In the directions that were tried, a step of 0.004 Å⁻¹ parts the two levels nearest the gap as an α of up to 0.06 eV Å would, which doesn't count.", "Spins at the conduction edge: the band's two branches lie within 1 meV of each other. Near Γ they have no splitting that is linear in k, or one with a coefficient under 0.05 eV Å. The fit gives about 0.010, which is too small to be resolved here."]}, "run_times": {"this_property": ["r²SCAN+SOC single point with band energies (12 atoms, 75 k-points, with a search for the band edges over many further k-points): 50 s on 16 vCPUs (AMD EPYC)."]}}